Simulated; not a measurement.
{"formula": "LaFe2Si2", "space_group": "I4/mmm", "property": "electron–phonon coupling and superconductivity", "method": {"name": "An attempt at harmonic phonons and their coupling to the electrons by linear response in r²SCAN, without spin–orbit coupling, and then at the isotropic Eliashberg equations, with an assumed μ* of 0.13, the conventional value (arXiv:cond-mat/9604124), which we take at the phonons' root mean square energy", "program": "dft", "known_error": "In our tests on 39 superconductors it gave 0.3 to 5.5 times the measured transition temperature, and typically 1.3 times, on 20 its λ was typically 1.5 times the value inferred from experiment, and a few metals that hardly superconduct, or don't, got transitions of up to 12 K."}, "notes": ["The DFT code relaxed the crystal again in r²SCAN, where its volume is 5.2% smaller and its atoms move by up to 0.18 Å. Linear response gave its harmonic phonons and their coupling to the electrons, on a mesh that stands for a supercell 11 Å wide. The electrons' smearing of 0.4 eV, with which the phonons were calculated, can hide a weak charge-density wave. For the sums over the Fermi surface, the phonons and their coupling were interpolated onto a much denser mesh.", "The remaining notes are on the crystal's structure and ground state.", "r²SCAN puts the magnetic metals Cr, Fe and Co too low in energy beside many of their compounds, so one that has been made can seem unstable, most of all where that element is among its competing phases.", "r²SCAN can give a metal moments that are too large, or that the real one lacks, and can choose the wrong order."], "caution": "Some of these results are doubtful; see the notes after them.", "structure": {"cell": {"a": 4.116, "c": 10.124}, "sites": [["La", "2a", 0, 0, 0], ["Fe", "4d", 0, 0.5, 0.25], ["Si", "4e", 0, 0, 0.3687]], "relaxed_in": "r²SCAN", "starting_structure": "a calculated one from the Materials Project"}, "values": {"electron_phonon_coupling_lambda": null, "superconducting_temperature_K": null}, "ground_state": {"method": "r²SCAN", "program": "dft", "energy_above_hull_meV_per_atom": 26, "magnetic_order": "antiferromagnetic"}, "notes_on_the_results": {"notes": ["No value is given. The ground state has moments, which a run in PBEsol didn't keep, and this calculation is of the crystal without them.", "The run's numbers follow all the same. They may be far off.", "Coupling: λ = 0.23, with 0.53 states per eV per atom at r²SCAN's Fermi level. The phonons that couple have a logarithmic mean of 21.4 meV and a root mean square of 27.3 meV, so λ⟨ω²⟩ = 169 meV². That product goes inversely as the mass of the atoms that move, so it weighs light atoms most, and compares the strength of scattering only between crystals of like masses. The highest phonon is 53.0 meV.", "Phonons under 20.6 meV give half of λ. By wavevector, the 44% of the zone that couples most strongly gives half. The three lowest of the 15 branches give 29%. By the atoms that move, La gives 0.07, Fe gives 0.09 and Si gives 0.07.", "Transition: the isotropic Eliashberg equations give none down to 0.1 K with an assumed repulsion of μ* = 0.13, or even 0.10.", "The coupling makes the electrons 1 + λ = 1.23 times as heavy, and with that their heat capacity over the temperature is γ = 7.67 mJ/(mol K²) per formula unit. The bands alone give a plasma energy of E = 3.4 eV and a Fermi speed of v = 0.37 × 10⁶ m/s, in the mean over directions. With no isotropic transition, no gap, penetration depth or coherence length is given.", "With an eighth of the points on the mesh for the Fermi surface, λ comes out within 1%. The full mesh's density of states is within 3% of the converged one. The phonons' own mesh wasn't refined. At q = (0.5, 0, 0.5) in the reciprocal axes of the cell that is given, where a distortion would double the primitive cell, the phonons are merely interpolated, so an instability there could be missed.", "The remaining notes are on the crystal's structure and ground state.", "In its magnetic order, a distortion strains the crystal by up to 1.6%, which is averaged out in the structure that is given."]}, "run_times": {"this_property": ["r²SCAN single point, 2 runs (5 atoms): 5 s (128 k-points) and 11 s (1,125 k-points) on 4 vCPUs (AMD EPYC).", "r²SCAN relaxation (5 atoms, 512 k-points, 6 steps): 11 s on 4 vCPUs (AMD EPYC).", "r²SCAN DFPT electron–phonon coupling with its ground state, Boltzmann resistivity and Eliashberg equations (5 atoms, 432 k-points, 16-point q-mesh, 8,192-point fine k- and q-mesh): 46 min on 16 vCPUs (AMD EPYC).", "Together these used 12 vCPU-hours."]}}